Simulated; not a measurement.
{"formula": "LiTl3Zr2S6", "space_group": "C2/m", "property": "electric field gradients and quadrupole couplings", "method": {"name": "r²SCAN", "program": "dft", "known_error": "In our tests on 74 crystals, 83 quadrupole couplings of various elements lay typically 10% from the measured ones, and within 25% four times in five, though small ones can be far off."}, "notes": ["The gradients are for atoms at rest. Vzz is the tensor's principal value of largest size. A coupling is the size of eQVzz/h, for the isotope's tabulated quadrupole moment Q (Stone, IAEA, INDC(NDS)-0833, 2021). A site's number counts its element's sites in the structure's order.", "Spin–orbit coupling is left out, which can move the gradients at and beside Tl. In our tests it moved some heavy elements' by next to nothing, and Bi's in Bi₂Se₃ by over half.", "We haven't compared a gradient at Tl1 and Tl2 with measurement, so the known error doesn't cover it.", "The remaining notes are on the crystal's structure and ground state.", "The gap in r²SCAN is typically 20 to 30% too narrow, by our tests.", "With spin–orbit coupling a gap in r²SCAN is usually too narrow, so it needn't be nearer the real one than the gap without."], "values": {"sites": {"Li": {"Vzz_1e21_V_per_m2": -0.022, "asymmetry": 0.27, "Vzz_axis": "towards a neighbouring S", "isotope": "7Li", "quadrupole_coupling_size_MHz": 0.021, "highest_NQR_line_MHz": 0.011}, "Tl1": {"Vzz_1e21_V_per_m2": -12.0, "asymmetry": 0.28}, "Tl2": {"Vzz_1e21_V_per_m2": -9.63, "asymmetry": 0.52}, "Zr": {"Vzz_1e21_V_per_m2": -0.3, "asymmetry": 0.59, "isotope": "91Zr", "quadrupole_coupling_size_MHz": 1.28, "highest_NQR_line_MHz": 0.362}, "S1": {"Vzz_1e21_V_per_m2": 1.19, "asymmetry": 0.28, "isotope": "33S", "quadrupole_coupling_size_MHz": 1.99, "highest_NQR_line_MHz": 1.01}, "S2": {"Vzz_1e21_V_per_m2": 1.49, "asymmetry": 0.16, "isotope": "33S", "quadrupole_coupling_size_MHz": 2.5, "highest_NQR_line_MHz": 1.26}}}, "structure": {"cell": {"a": 6.601, "b": 11.454, "c": 7.753, "beta": 106.16}, "sites": [["Li", "2a", 0, 0, 0], ["Tl", "2d", 0, 0.5, 0.5], ["Tl", "4h", 0, 0.1604, 0.5], ["Zr", "4g", 0, 0.3335, 0], ["S", "4i", 0.2856, 0, 0.813], ["S", "8j", 0.241, 0.1765, 0.1955]], "relaxed_in": "r²SCAN", "starting_structure": "a calculated one from the Alexandria database"}, "ground_state": {"method": "r²SCAN", "program": "dft", "energy_above_hull_meV_per_atom": 9, "magnetic_order": "none"}, "run_times": {"this_property": ["r²SCAN single point with electric field gradients (12 atoms, 180 k-points): 6 s on 16 vCPUs (Intel Xeon)."]}}